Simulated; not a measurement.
{"formula": "Sc6O5", "space_group": "C2/m", "property": "plasma frequency and Fermi velocity", "method": {"name": "r²SCAN", "program": "The DFT code and BoltzTraP2 26.3.1", "known_error": "In our tests on 28 metals, its plasma frequencies missed the measured ones by 13% in the median and were mostly too high, most of all in the magnets Fe and FeSn, at 1.7 and 2.6 times the measured."}, "notes": ["BoltzTraP2 interpolated the bands from 1241 irreducible k-points. The sums over the Fermi surface are at 300 K, without spin–orbit coupling. The plasma frequency is Drude's, unscreened. All electrons are taken to have one mean free path λ, which isn't calculated. Correlations that make electrons heavier are left out."], "values": {"plasma_frequency_eV": 3.1, "rms_fermi_velocity_1e5_m_per_s": 3.1, "resistivity_times_mean_free_path_1e-16_ohm_m2": 16.8, "lowest_plasma_frequency_eV": 2.8, "highest_plasma_frequency_eV": 3.43, "resistivity_times_mean_free_path_along_best_axis_1e-16_ohm_m2": 14.1, "resistivity_times_mean_free_path_along_worst_axis_1e-16_ohm_m2": 20.6}, "structure": {"cell": {"a": 5.47, "b": 9.451, "c": 5.458, "beta": 109.57}, "sites": [["Sc", "4i", 0.2468, 0, 0.754], ["Sc", "8j", 0.2477, 0.1693, 0.2479], ["O", "2a", 0, 0, 0], ["O", "4g", 0, 0.3333, 0], ["O", "4h", 0, 0.1655, 0.5]], "relaxed_in": "r²SCAN", "starting_structure": "a calculated one from the Alexandria database"}, "ground_state": {"method": "r²SCAN", "program": "dft", "energy_above_hull_meV_per_atom": 72, "magnetic_order": "none"}, "notes_on_the_results": {"notes": ["The plasma frequency is 3.43 eV at 25° from a, 3.03 along b and 2.80 at 25° from the normal to the ab plane, with a root mean square of 3.10.", "The resistivity times λ is 14.1 × 10⁻¹⁶ Ω m² at 29° from a, 17.1 along b and 20.6 at 29° from the normal to the ab plane, with a harmonic mean of 16.8."]}, "run_times": {"this_property": ["r²SCAN single point with band energies, 5 runs (11 atoms, 7×7×7 k-mesh): from 9 s (bands at 165 k-points) to 22 s (bands at 1,241 k-points) on 16 vCPUs (AMD EPYC), summing to 63 s.", "BoltzTraP2, band interpolation and Boltzmann transport, 3 runs (11 atoms, 6 bands): from 4 s (165 irreducible k-points) to 8 s (1,241 irreducible k-points) on 4 vCPUs (Intel Xeon), summing to 16 s.", "Together these used 18 vCPU-minutes."]}}